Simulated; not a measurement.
{"formula": "FeB2O4", "space_group": "P-1", "property": "electric field gradients and quadrupole couplings", "method": {"name": "r²SCAN+U (U = 2.5 eV on Fe)", "program": "dft", "known_error": "In our tests on 74 crystals, none a known magnet or with a U, 83 quadrupole couplings lay typically 10% from the measured ones, but small ones can be far off, and in four salts with nearly degenerate d orbitals Fe's Mössbauer splittings were mostly 1.6 to 3 times too large."}, "notes": ["The gradients are for atoms at rest. Vzz is the tensor's principal value of largest size. A coupling is the size of eQVzz/h, for the isotope's tabulated quadrupole moment Q (Stone, IAEA, INDC(NDS)-0833, 2021). A site's number counts its element's sites in the structure's order.", "The gradients are those of the magnetic state, whose order, uneven filling of the orbitals or slight distortion can give a site a gradient or an asymmetry that the structure's symmetry forbids. Where it makes a site's atoms differ, the largest is given. An NQR line leaves out the hyperfine field of that order, which would split it.", "The remaining notes are on the crystal's structure and ground state.", "In our tests on oxides, the gap in r²SCAN with a U missed measured ones by 0.5 eV on average, and was about as often too wide as too narrow.", "r²SCAN+U can choose the wrong magnetic order, or give one to a crystal that really has none.", "With a U, an order of the d orbitals can distort a crystal far more than it really does."], "caution": "Some of these results are doubtful; see the notes after them.", "values": {"sites": {"Fe": {"Vzz_1e21_V_per_m2": 17.3, "asymmetry": 0.39}, "B1": {"Vzz_1e21_V_per_m2": -0.63, "asymmetry": 0.72, "Vzz_axis": "at 32° to its shortest bond (to O)", "isotope": "11B", "quadrupole_coupling_size_MHz": 0.622, "highest_NQR_line_MHz": 0.337}, "B2": {"Vzz_1e21_V_per_m2": -0.52, "asymmetry": 0.71, "Vzz_axis": "at 30° to its shortest bond (to O)", "isotope": "11B", "quadrupole_coupling_size_MHz": 0.507, "highest_NQR_line_MHz": 0.274}, "O1": {"Vzz_1e21_V_per_m2": -7.88, "asymmetry": 0.1, "isotope": "17O", "quadrupole_coupling_size_MHz": 4.87, "highest_NQR_line_MHz": 1.46}, "O2": {"Vzz_1e21_V_per_m2": -9.7, "asymmetry": 0.89, "isotope": "17O", "quadrupole_coupling_size_MHz": 6.0, "highest_NQR_line_MHz": 1.62}, "O3": {"Vzz_1e21_V_per_m2": -10.1, "asymmetry": 0.82, "isotope": "17O", "quadrupole_coupling_size_MHz": 6.23, "highest_NQR_line_MHz": 1.7}, "O4": {"Vzz_1e21_V_per_m2": -8.11, "asymmetry": 0.05, "isotope": "17O", "quadrupole_coupling_size_MHz": 5.02, "highest_NQR_line_MHz": 1.5}}}, "structure": {"cell": {"a": 4.434, "b": 5.5, "c": 5.569, "alpha": 61.46, "beta": 74.77, "gamma": 74.45}, "sites": [["Fe", "2i", 0.245, 0.3428, 0.1626], ["B", "2i", 0.1225, 0.0789, 0.797], ["B", "2i", 0.379, 0.7047, 0.4184], ["O", "2i", 0.0211, 0.7976, 0.9957], ["O", "2i", 0.038, 0.7773, 0.4403], ["O", "2i", 0.4626, 0.0532, 0.728], ["O", "2i", 0.4785, 0.5084, 0.6975]], "relaxed_in": "r²SCAN+U (U = 2.5 eV on Fe)", "starting_structure": "a calculated one from the Materials Project"}, "ground_state": {"method": "r²SCAN+U", "program": "dft", "energy_above_hull_meV_per_atom": 17, "magnetic_order": "antiferromagnetic"}, "notes_on_the_results": {"notes": ["By Löwdin's projections, B1's p orbital along the axis of Vzz holds 0.62 electrons, and the two across it 0.57 each on average; B2's p orbital along the axis of Vzz holds 0.61 electrons, and the two across it 0.57 each on average. These counts move charge from anions to cations, so they compare only between sites with like neighbours, and to about 0.03 electron. In our tests an imbalance of under 0.2 electron followed the gradient poorly.", "Where the asymmetry is near 1, Vzz's sign and axis say little.", "The remaining notes are on the crystal's structure and ground state.", "The crystal's relaxation began in space group C2/c with 14 atoms in the primitive cell, and didn't keep that symmetry.", "Against the structure on which the magnetic orders were first compared, the lowest one's relaxation strains the crystal by up to 1.3% and shifts atoms by up to 0.05 Å.", "The electrons with a U may settle in several states, and this is the lowest that a search found in this cell."]}, "run_times": {"this_property": ["r²SCAN+U single point with electric field gradients (28 atoms, 192 k-points, spin-polarised): 63 s on 16 vCPUs (AMD EPYC).", "r²SCAN+U single point (28 atoms, 192 k-points, spin-polarised): 57 s on 16 vCPUs (AMD EPYC).", "Together these used 32 vCPU-minutes."]}}